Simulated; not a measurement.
{"formula": "RbCdSbBr6", "space_group": "P312", "property": "spin–orbit splittings at the band edges", "method": {"name": "r²SCAN with spin–orbit coupling", "program": "dft", "known_error": "In our tests on 11 semiconductors with no atom heavier than tellurium, r²SCAN's split-off energies were typically 5% under the measured ones (in Carrier and Wei, arXiv:cond-mat/0403409), while its gaps are usually too narrow, and its spin splittings have had only one test against measurement (Sakano et al., arXiv:1205.3005)."}, "notes": ["The bands, and so the gap, were made self-consistent with spin–orbit coupling, with no atom moved.", "Coordinates of k are in the reciprocal axes of the conventional cell.", "The remaining notes are on the crystal's structure and ground state.", "The gap of a halide in r²SCAN+rVV10 is typically 25 to 35% too narrow, by our tests.", "With spin–orbit coupling a gap in r²SCAN+rVV10 is usually too narrow, so it needn't be nearer the real one than the gap without."], "values": {"r²SCAN_gap_without_the_coupling_eV": 3.22, "r²SCAN_gap_with_the_coupling_eV": 2.94, "valence_top_at": "near k = (0.67, −0.33, 0.29)", "conduction_bottom_at": "near k = (0.67, −0.33, 0.21)", "valence_spin_splitting_meV": 35, "conduction_spin_splitting_meV": 370}, "structure": {"cell": {"a": 7.223, "c": 7.255}, "sites": [["Rb", "1a", 0, 0, 0], ["Cd", "1d", "1/3", "2/3", 0.5], ["Sb", "1f", "2/3", "1/3", 0.5], ["Br", "6l", 0.0042, 0.3768, 0.2754]], "relaxed_in": "r²SCAN+rVV10", "starting_structure": "a calculated one from the Alexandria database"}, "ground_state": {"method": "r²SCAN+rVV10", "program": "dft", "energy_above_hull_meV_per_atom": 44, "magnetic_order": "none"}, "notes_on_the_results": {"notes": ["Without the coupling, neither edge is a threefold level that lies clear of the other bands, so no split-off energy is given.", "Spins at the valence edge: the band's two branches lie 35 meV apart, with their spins along [0 0 1]. The edge is a valley away from the k-points at which time reversal makes them meet, so it has no linear coefficient. Of such points the band comes nearest to the edge at L, 61 meV lower, near which its branches part by 2αk, with α of 0.19 eV Å roughly along [0 3 −1], 0.14 along [2 1 0], and next to nothing at right angles to both.", "Spins at the conduction edge: the band's two branches lie 372 meV apart, with their spins along [0 0 1]. The edge is a valley away from the k-points at which time reversal makes them meet, so it has no linear coefficient. Of such points the band comes nearest to the edge at A, 153 meV higher, near which its branches part by 2αk, with α of 0.32 eV Å across [0 0 1] and 0.23 along it."]}, "run_times": {"this_property": ["r²SCAN single point, 2 runs (9 atoms): 7 s (5×5×5 k-mesh) and 13 s (4×4×4 k-mesh) on 4 vCPUs.", "r²SCAN single point with band energies, 3 runs (9 atoms, 4×4×4 k-mesh): from 7 s (bands at 13 k-points) to 23 s (bands at 34 k-points) on 4 vCPUs, summing to 43 s.", "r²SCAN+SOC single point with band energies (9 atoms, 4×4×4 k-mesh, with a search for the band edges over many further k-points): 30 s on 16 vCPUs (Intel Xeon).", "Together these used 12 vCPU-minutes."]}}